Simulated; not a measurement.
{"formula": "W2CoPt8", "space_group": "C2/m", "property": "magnetic ground state among collinear orders", "method": {"name": "r²SCAN", "program": "dft", "known_error": "On metals of V to Ni other than oxides and halides in our tests, it told rightly whether a magnet has a net moment or is an antiferromagnet in 82 of 96, made strong magnets' net moments 14% too large on average, and gave moments to 13 of 22 that have no magnetic order. Its competing phases and elements may have used any of our builds. Put on one zero, their energies agreed within 0.13 meV per atom in nine of ten, but about one magnetic run in fifty ended in another state."}, "notes": ["The moments are spins alone, and a site's is that within a sphere whose radius is about 0.4 of its atom's shortest bond.", "A label such as Pt2 counts that element's sites, in the structure's order.", "The values with spin–orbit coupling rest on a further run, with no atom moved and the spins started along c. All the others leave it out.", "The polarisation is averaged over about 0.1 eV.", "Moments that are too large can reverse the polarisation's sign, as they do in iron.", "r²SCAN puts the magnetic metals Cr, Fe and Co too low in energy beside many of their compounds, so one that has been made can seem unstable, most of all where that element is among its competing phases.", "In our tests r²SCAN made most magnetic metals' net moments too large, a few by over half. A weak moment can be several times too large, and even a large one may not be real."], "caution": "Some of these results are doubtful; see the notes after them.", "structure": {"cell": {"a": 14.131, "b": 3.893, "c": 6.233, "beta": 105.18}, "sites": [["W", "4i", 0.2735, 0, 0.359], ["Co", "2a", 0, 0, 0], ["Pt", "4i", 0.0956, 0, 0.454], ["Pt", "4i", 0.1814, 0, 0.9163], ["Pt", "4i", 0.3602, 0, 0.8074], ["Pt", "4i", 0.4529, 0, 0.2673]], "relaxed_in": "r²SCAN", "starting_structure": "a calculated one from the Alexandria database"}, "values": {"magnetic_order": "ferromagnetic", "kind_of_order_is_decided_in_this_method": true, "net_moment_μB_per_formula_unit": 2.33, "magnetisation_T": 0.16, "site_moments_μB": {"Co": 2.22, "Pt2": 0.03, "Pt3": 0.03, "Pt4": 0.09}, "spin_polarisation_at_fermi_level_percent": 1, "with_spin_orbit": {"sizes_of_spin_moments_μB": {"Co": 2.2}, "net_spin_moment_μB_per_formula_unit": 2.28}, "without_it_on_the_same_k_points": {"sizes_of_spin_moments_μB": {"Co": 2.21}, "net_spin_moment_μB_per_formula_unit": 2.25}, "list_of_orders": [{"order": "parallel spins", "energy_meV_per_magnetic_atom": 0}, {"order": "spins opposed in none of the Co–Co pairs at 3.89 Å, none at 6.23 Å and all at 7.33 Å", "energy_meV_per_magnetic_atom": 10.4}, {"order": "spins opposed in none of the Co–Co pairs at 3.89 Å, half at 6.23 Å and none at 7.33 Å", "energy_meV_per_magnetic_atom": 14.0}, {"order": "spins opposed in none of the Co–Co pairs at 3.89 Å, all at 6.23 Å and none at 7.33 Å", "energy_meV_per_magnetic_atom": 33}, {"order": "spins opposed in all of the Co–Co pairs at 3.89 Å, none at 6.23 Å and half at 7.33 Å", "energy_meV_per_magnetic_atom": 34}]}, "ground_state": {"method": "r²SCAN", "program": "dft", "energy_above_hull_meV_per_atom": 63}, "notes_on_the_results": {"notes": ["By their coarse meshes of k-points, the list's energies can be several meV off.", "This is the lowest state found from eight collinear starts. The list's distances and energies, per Co, are from rougher runs with fewer k-points, on the structure relaxed from parallel spins. With the two compared states relaxed and with the full k-points, the best other state lies 10.1 meV per Co higher. The list leaves out further states, from +36 up."]}}